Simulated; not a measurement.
{"formula": "La5Al2Ge", "space_group": "I4/mcm", "property": "electric field gradients and quadrupole couplings", "method": {"name": "r²SCAN", "program": "dft", "known_error": "These runs use the DFT code's usual PAW data, as the ground state did."}, "notes": ["The gradients are for atoms at rest. Vzz is the tensor's principal value of largest size. A coupling is the size of eQVzz/h, for the isotope's tabulated quadrupole moment Q (Stone, IAEA, INDC(NDS)-0833, 2021). A site's number counts its element's sites in the structure's order.", "The gradients are those of the magnetic state, whose order, uneven filling of the orbitals or slight distortion can give a site a gradient or an asymmetry that the structure's symmetry forbids. Where it makes a site's atoms differ, the largest is given. An NQR line leaves out the hyperfine field of that order, which would split it."], "caution": "Some of these results are doubtful; see the notes after them.", "values": {"sites": {"La1": {"Vzz_1e21_V_per_m2": -2.47, "asymmetry": 0.0, "isotope": "139La", "quadrupole_coupling_size_MHz": 12.3, "highest_NQR_line_MHz": 2.63}, "La2": {"Vzz_1e21_V_per_m2": 12.6, "asymmetry": 0.16, "isotope": "139La", "quadrupole_coupling_size_MHz": 62.7, "highest_NQR_line_MHz": 13.4}, "Al": {"Vzz_1e21_V_per_m2": -1.25, "asymmetry": 0.33, "Vzz_axis": "at right angles to c", "isotope": "27Al", "quadrupole_coupling_size_MHz": 4.43, "highest_NQR_line_MHz": 1.3}, "Ge": {"Vzz_1e21_V_per_m2": -7.7, "asymmetry": 0.0, "isotope": "73Ge", "quadrupole_coupling_size_MHz": 36.5, "highest_NQR_line_MHz": 6.08}}}, "structure": {"cell": {"a": 8.584, "c": 13.017}, "sites": [["La", "4c", 0, 0, 0], ["La", "16l", 0.1739, 0.6739, 0.1537], ["Al", "8h", 0.3834, 0.8834, 0], ["Ge", "4a", 0, 0, 0.25]], "relaxed_in": "r²SCAN", "starting_structure": "a calculated one from the Alexandria database"}, "ground_state": {"method": "r²SCAN", "program": "dft", "energy_above_hull_meV_per_atom": 36, "magnetic_order": "ferrimagnetic", "kind_of_order_is_decided_in_this_method": false}, "notes_on_the_results": {"notes": ["At La1, La2 and Ge, a coarser mesh of k-points may change the gradient by up to a quarter, or by 0.04 × 10²¹ V/m² where it is small.", "The remaining notes are on the crystal's structure and ground state.", "The magnetic order is undecided, since the lowest states are too close to rank with confidence. DFT often gives a metal weak moments that the real one lacks, so this one's may not be real."]}, "run_times": {"this_property": ["r²SCAN single point with electric field gradients (16 atoms, 432 k-points, spin-polarised): 12 min on 4 vCPUs (Intel Xeon).", "r²SCAN single point with electric field gradients on a coarser k-mesh as a check (16 atoms, 200 k-points, spin-polarised): 5.3 min on 4 vCPUs (Intel Xeon).", "Together these used 69 vCPU-minutes."]}}